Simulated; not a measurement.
{"formula": "CaAu3Al7", "space_group": "R-3c", "property": "surface energy and work function", "of": {"face": "(0 0 0 1)", "termination": "half a plane of Ca, with 3 Al at 0.61 Å beneath it as cut"}, "method": {"name": "r²SCAN on a slab", "program": "dft", "known_error": "In our r²SCAN tests, work functions were 0.2 eV too low on average and up to 0.7 (37 faces of 16 crystals), and five elements' mean surface energies within 21% of measurement; compounds' are untested."}, "notes": ["The surface stress is rough: in our test on one face of a metal, it went from 0.8 to 1.9 N/m with the mesh and the thickness.", "The cut leaves half of one plane on each side, and a face that ends in a whole plane can have very different values.", "The cut breaks 16.0 Al–Al (2.87 to 2.88 Å), 10.7 Au–Al (2.59 Å), 10.7 Ca–Al (3.34 to 3.36 Å) and 5.3 Ca–Au (3.24 Å) bonds per nm², for the two new faces together.", "The slab is bare and stoichiometric. A learned potential (PET-OMat) chose its cut and starting positions, from which r²SCAN relaxed it. A reconstruction may have been missed, and no other thickness was tried.", "The values leave out spin–orbit coupling."], "structure": {"cell": {"a": 8.05, "c": 21.233}, "sites": [["Ca", "6b", 0, 0, 0], ["Au", "18e", 0.3254, 0, 0.25], ["Al", "6a", 0, 0, 0.25], ["Al", "36f", 0.0098, 0.2048, 0.1377]], "relaxed_in": "r²SCAN", "starting_structure": "a calculated one from the Materials Cloud three-dimensional crystals database, as copied in the data set Massive Atomic Diversity", "slab": {"atoms": 88, "thickness_A": 14.2, "surface_cell": {"a": 8.05, "b": 13.94, "gamma": 90.0}}}, "values": {"surface_energy_J_per_m2": 1.37, "work_function_eV": 3.63, "tensile_surface_stress_averaged_over_directions_N_per_m": 0.2, "outer_atoms_move_out_from_slab_middle_A": {"Ca": -0.13}}, "ground_state": {"method": "r²SCAN", "program": "dft", "energy_above_hull_meV_per_atom": 13, "magnetic_order": "none"}, "notes_on_the_results": {"notes": ["Another cut of this face gives 1.39 J/m², as the mean of its two sides."]}, "run_times": {"this_property": ["The learned potential PET-OMat, first guess at the structure, which DFT may not use (22 atoms): 9 s on 4 vCPUs (AMD EPYC).", "The learned potential PET-OMat, screening and relaxations of candidate slabs, 3 runs (at most 112 atoms): from 2.0 min (1 face) to 6.0 min (14 faces) on 16 vCPUs (AMD EPYC), summing to 10 min.", "r²SCAN relaxation in a fixed cell, 7 runs (cell with vacuum): from 39 s (44 atoms, 25 k-points, 5 steps) to 2.5 min (66 atoms, 15 k-points, 6 steps) on 16 vCPUs (AMD EPYC), summing to 14 min.", "r²SCAN single point, 12 runs: from 34 s (22 atoms, 490 k-points) to 2.4 min (66 atoms, 28 k-points, cell with vacuum) on 16 vCPUs (AMD EPYC), summing to 20 min.", "Together these used 12 vCPU-hours.", "These runs were for 7 cuts of its faces together."]}}